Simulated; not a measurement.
{"formula": "Ta2NiSe5", "space_group": "Cmcm", "property": "orbital make-up of the electronic states", "method": {"name": "r²SCAN+rVV10, with Löwdin's projections of the states", "program": "our DFT code", "known_error": "In our tests on 61 crystals, our DFT code and VASP agreed within 0.05 eV on a centre and 1 point on a share nine times in ten, but another choice of orbitals often changes a share by 10 to 60% of itself, and typically moves a centre by 0.1 eV, or by 0.3 for an early metal's d and 0.7 for a metal's p."}, "notes": ["Our DFT code projects the states on free atoms' orbitals, made orthogonal by Löwdin's method, and our own script averages over energy, so counts and shares are approximate.", "A shell's centre is the mean energy of the middle 80% of its filled states, over all its element's atoms, and its marks are the means around their 10% and 90% points. Its count includes its share of the bonds, so a formally empty shell has one too.", "Energies are from the Fermi level, and states are counted down to −12 eV, or −17 for Ta 5d and Se 4p. A shell may have gaps between its marks, so its centre is a mean and needn't be a level. Weight in a distant band can pull a mark far out, and the centre too.", "Densities of states are of both spins, and are converged to about 5%, except beside narrow peaks and in dips. Those at the Fermi level are averaged over about 0.1 eV, so beside a steep edge they take in its tail.", "The rest of the states lies in shells that aren't named, such as most elements' outer s, or in no orbital, as between the atoms. Most metals' empty p shells aren't projected on, so their neighbours' counts and shares take in part of that weight.", "These states are calculated without spin–orbit coupling, which would split Se 4p and Ta 5d."], "caution": "The crystal's structure or ground state is in some doubt; see the notes after the results.", "structure": {"cell": {"a": 3.497, "b": 12.941, "c": 15.649}, "sites": [["Ni", "4c", 0, 0.2035, 0.25], ["Ta", "8f", 0, 0.2777, 0.611], ["Se", "4c", 0, 0.8265, 0.25], ["Se", "8f", 0, 0.0834, 0.1393], ["Se", "8f", 0, 0.3532, 0.0487]], "relaxed_in": "r²SCAN+rVV10", "starting_structure": "a calculated one from the Materials Project"}, "values": {"filled_shells": {"Ni 3d": {"electrons_per_atom": 8.8, "centre_eV": -2.23, "lower_mark_eV": -4.2, "upper_mark_eV": -0.9}, "Ta 5d": {"electrons_per_atom": 3.8, "centre_eV": null, "lower_mark_eV": null, "upper_mark_eV": -1.1}, "Se 4p": {"electrons_per_atom": 4.4, "centre_eV": -3.57, "lower_mark_eV": -5.7, "upper_mark_eV": -1.3}}, "states_at_the_fermi_level_per_eV_per_atom": 0.18, "mean_states_per_eV_per_atom_in_ranges_from_the_fermi_level": {"−1.5 to 0 eV": 0.56, "−0.3 to 0 eV": 0.15, "0 to 0.3 eV": 0.16, "0 to 1.5 eV": 0.41}, "shares_at_the_fermi_level_percent": {"Ta 5d": 46, "Se 4p": 31, "Ni 3d": 18, "the rest": 4}, "states_at_the_fermi_level_per_eV_per_atom_of_its_element": {"Ni 3d": 0.26, "Ta 5d": 0.34, "Se 4p": 0.092}}, "ground_state": {"method": "r²SCAN+rVV10", "program": "our DFT code", "energy_above_hull_meV_per_atom": 0, "magnetic_order": "none"}, "notes_on_the_results": {"notes": ["Part of Ta 5d lies far down, among the s bands, which pull its lower mark down to −9.3 eV, and can pull its centre too, which comes out at −3.62 eV, so neither is given as a value.", "Within 1.5 eV of the Fermi level the density of states, per eV and atom and averaged over about 0.1 eV, is highest (1.04) at −1.30 eV. Within 1.5 eV of the Fermi level it is lowest (0.14) at −0.15 eV.", "The remaining notes are on the crystal's structure and ground state.", "The ground state's bands, in r²SCAN+rVV10, touch or overlap only slightly, and that functional can close a real gap."]}, "run_times": {"this_property": ["Our DFT code, r²SCAN+rVV10 single point with density of states (16 atoms, 363 k-points, 1,805-point k-mesh for the density of states): 80 s on 16 vCPUs (AMD EPYC)."]}}